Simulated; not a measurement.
{"formula": "Cu2ZnSiSe4", "space_group": "I-42m", "property": "Seebeck coefficient against doping and temperature", "of": {"carriers": "holes"}, "method": {"name": "Boltzmann equation at a constant relaxation time, on HSE06's bands with spin–orbit coupling, as our own script fitted them to its levels and r²SCAN's", "program": "The DFT code and BoltzTraP2 26.3.1", "known_error": "In our tests on 16 doped crystals with gaps under 1 eV in r²SCAN, it missed 66 measured coefficients by 20 μV/K in the median, and nine in ten by under 70."}, "notes": ["BoltzTraP2 interpolated the bands from 141 k-points that symmetry leaves distinct, and misses further points near the edges by about 2 meV.", "Each mass is that of one parabolic band with as many holes and the same conductivity or Seebeck coefficient.", "The values without an axis are for grains of all orientations side by side.", "While one sign of carrier conducts, the coefficient depends on how the relaxation time changes with energy, and not on its length. The second set of values has scattering in proportion to the density of states, which in doped crystals missed measurements by more, nearly always falling short, and sometimes had the wrong sign.", "Doping only moves the Fermi level in the static crystal's bands, which is crude at 10²¹ per cm³. Phonon drag and polarons are left out, and whether the crystal can be so doped or so heated isn't calculated.", "The remaining notes are on the crystal's structure and ground state.", "r²SCAN puts Cu's and Ag's filled d levels too high, so such a compound's gap is typically 0.6 to 1.1 eV too narrow, and can close."], "caution": "Some of these results are doubtful; see the notes after them.", "structure": {"cell": {"a": 5.521, "c": 11.083}, "sites": [["Cu", "4d", 0, 0.5, 0.25], ["Zn", "2a", 0, 0, 0], ["Si", "2b", 0, 0, 0.5], ["Se", "8i", 0.2367, 0.2367, 0.3748]], "relaxed_in": "r²SCAN", "starting_structure": "a calculated one from the Materials Project"}, "values": {"net_doping_per_cm3": [1e+18, 1e+19, 1e+20, 1e+21], "seebeck_coefficient_microvolt_per_K": {"300 K": [464, 280, 138, 59], "600 K": [614, 418, 239, 116], "900 K": [702, 504, 314, 160]}, "seebeck_coefficient_with_scattering_by_density_of_states_microvolt_per_K": {"300 K": [342, 163, 66, 12], "600 K": [486, 292, 131, 31], "900 K": [570, 375, 192, 61]}, "seebeck_coefficient_by_axis_microvolt_per_K": {"a": {"300 K": [459, 276, 140, 60], "600 K": [614, 419, 240, 119], "900 K": [705, 508, 318, 164]}, "c": {"300 K": [475, 287, 136, 58], "600 K": [613, 417, 235, 109], "900 K": [695, 497, 307, 150]}}, "conductivity_over_relaxation_time_1e18_per_ohm_m_s": {"300 K": [0.043, 0.42, 3.9, 33], "600 K": [0.038, 0.37, 3.6, 32], "900 K": [0.034, 0.34, 3.3, 30]}, "conductivity_over_relaxation_time_by_axis_1e18_per_ohm_m_s": {"a": {"300 K": [0.045, 0.43, 3.9, 34], "600 K": [0.038, 0.38, 3.7, 33], "900 K": [0.035, 0.35, 3.4, 31]}, "c": {"300 K": [0.04, 0.39, 3.8, 31], "600 K": [0.036, 0.36, 3.5, 29], "900 K": [0.032, 0.32, 3.1, 27]}}, "undoped_seebeck_coefficient_microvolt_per_K": {"900 K": -532}, "undoped_seebeck_coefficient_with_scattering_by_density_of_states_microvolt_per_K": {"900 K": -836}, "undoped_seebeck_coefficient_by_axis_microvolt_per_K": {"a": {"900 K": -535}, "c": {"900 K": -526}}, "undoped_conductivity_over_relaxation_time_1e18_per_ohm_m_s": {"900 K": 0.00041}, "undoped_conductivity_over_relaxation_time_by_axis_1e18_per_ohm_m_s": {"a": {"900 K": 0.00043}, "c": {"900 K": 0.00039}}, "undoped_carriers_of_each_sign_per_cm3": {"900 K": 2300000000000000.0}, "fermi_level_below_the_valence_band_top_eV": {"300 K": [-0.06, 0.0, 0.09, 0.28], "600 K": [-0.21, -0.09, 0.05, 0.25], "900 K": [-0.39, -0.21, -0.02, 0.22]}, "conductivity_mass_in_electron_masses": {"300 K": [0.65, 0.68, 0.73, 0.86], "600 K": [0.75, 0.75, 0.78, 0.89], "900 K": [0.83, 0.84, 0.85, 0.95]}, "seebeck_mass_in_electron_masses": {"300 K": [0.79, 0.87, 1.2, 2.0], "600 K": [1.3, 1.3, 1.4, 2.2], "900 K": [1.7, 1.7, 1.8, 2.2]}, "highest_power_factor_over_relaxation_time_1e10_W_per_m_K2_s": {"300 K": 12, "600 K": 42, "900 K": 75}, "doping_at_that_power_factor_per_cm3": {"300 K": 1e+21, "600 K": 1e+21, "900 K": 1e+21}, "seebeck_coefficient_at_that_power_factor_microvolt_per_K": {"300 K": 59, "600 K": 116, "900 K": 160}, "with_a_coefficient_of_at_least_100_microvolt_per_K": {"highest_power_factor_over_relaxation_time_1e10_W_per_m_K2_s": {"300 K": 8.3}, "doping_at_that_power_factor_per_cm3": {"300 K": 2e+20}, "seebeck_coefficient_at_that_power_factor_microvolt_per_K": {"300 K": 102}}, "gap_of_these_bands_eV": 1.5}, "ground_state": {"method": "r²SCAN", "program": "dft", "energy_above_hull_meV_per_atom": 6, "magnetic_order": "none"}, "notes_on_the_results": {"notes": ["The bands are r²SCAN's, corrected by a fit to HSE06's own levels at 36 k-points. Near the edges the fit misses a point that is left out of it by about 5 meV, on average.", "The bands have a gap of 1.50 eV, against a gap of 0.76 eV in r²SCAN with spin–orbit coupling.", "Within 0.3 eV of their top, the valence bands have maxima at Γ (one valley) and at Γ (one valley, 0.09 eV lower).", "The undoped values hang on the gap, and the coefficient above all on the assumption that electrons and holes have the same relaxation time. At 900 K they hold only for a perfect crystal, since a real one's defects can outnumber so few carriers. At 900 K the coefficient can be tens of μV/K off, since the sums count no state over 18 kT from the Fermi level. At 300 and 600 K the gap is too wide for the sums to give them.", "The highest power factor is sought among the dopings of 10¹⁷ to 10²¹ per cm³ that give the coefficient the carriers' own sign, and leave the Fermi level within 0.5 eV of the gap. At 300, 600 and 900 K it is still rising at one of those limits. At 300 K its coefficient is under 100 μV/K in size, so the carriers' own conduction of heat would leave a poor thermoelectric.", "The remaining notes are on the crystal's structure and ground state.", "Another structure of this formula, one from the Materials Project in space group I-4, lies 6 meV per atom below the crystal."]}, "run_times": {"this_property": ["r²SCAN+SOC single point with band energies, 5 runs (8 atoms, 147 k-points): from 12 s (bands at 7 k-points) to 30 s (bands at 91 k-points) on 16 vCPUs (AMD EPYC), summing to 89 s.", "r²SCAN+SOC single point with band energies (8 atoms, 147 k-points, bands at 6 k-points): 29 s on 4 vCPUs (AMD EPYC).", "Gaussian-process model of a hybrid's correction to the bands, 3 runs: 1 s each on 4 vCPUs (AMD EPYC), summing to 3 s.", "HSE06+SOC single point with band energies, 2 runs (8 atoms, 3×3×3 k-mesh, light settings): 92 s (bands at 12 k-points) and 2.2 min (bands at 18 k-points) on 16 vCPUs (AMD EPYC).", "BoltzTraP2, band interpolation and Boltzmann transport (8 atoms, 10 bands, 141 irreducible k-points): 10 s on 4 vCPUs (AMD EPYC).", "BoltzTraP2, band interpolation and search for valleys (8 atoms, 10 bands, 141 irreducible k-points): 9 s on 4 vCPUs (AMD EPYC).", "Together these used 86 vCPU-minutes."]}}